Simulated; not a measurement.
{"material": "amorphous Sb₂₃As₇Ge₇Te₆₃", "nominal_atomic_percent": {"As": 7.0, "Ge": 7.0, "Sb": 23.0, "Te": 63.0}, "how_its_cells_were_made": "A learned potential (a NEP) cooled 6 melts of about 100 atoms (starting temperature 1200 K) at 0.7 to 2.1 K/ps, under 0.3 GPa, and another, PET-MAD, annealed them. VASP, in r²SCAN+rVV10 without spin, then relaxed each glass's atoms and volume at 0 K. The melts were cooled under a load, which was chosen to bring six trial glasses near their measured densities. So fast a quench leaves more disorder than a real glass has, and the composition may really crystallise or unmix.", "cell": "Number 6 of 6. One cell's values scatter about the glass's.", "atoms_in_the_cell": {"As": 7, "Ge": 7, "Sb": 23, "Te": 63}, "structure": {"method": "A learned potential's quench, last relaxed in r²SCAN+rVV10 by our DFT code.", "cubic_cell_side_angstrom": 15.079, "positions_angstrom": {"As": [[11.2, 12.92, 3.19], [6.42, 0.98, 7.25], [14.06, 3.92, 10.86], [12.89, 13.36, 9.09], [5.02, 12.21, 2.58], [3.7, 3.99, 11.69], [5.83, 14.62, 5.22]], "Ge": [[3.55, 14.21, 2.66], [14.52, 0.14, 9.3], [6.29, 12.96, 0.57], [9.68, 7.91, 7.71], [7.04, 8.65, 4.29], [12.78, 3.37, 8.82], [2.07, 7.3, 11.41]], "Sb": [[11.4, 14.68, 7.26], [11.05, 3.0, 1.76], [10.28, 10.21, 3.16], [2.15, 9.05, 8.11], [2.62, 2.63, 6.99], [5.78, 7.46, 6.43], [11.48, 7.02, 0.91], [15.03, 5.18, 6.27], [14.33, 0.63, 2.63], [14.86, 8.88, 0.53], [6.01, 8.79, 10.95], [2.93, 11.28, 1.08], [4.28, 13.42, 12.52], [6.02, 4.98, 12.84], [14.98, 4.23, 1.02], [13.45, 9.0, 7.87], [2.96, 8.12, 3.75], [7.09, 1.81, 1.85], [7.64, 5.92, 1.33], [14.63, 10.52, 11.61], [10.99, 1.69, 11.98], [9.84, 11.31, 9.4], [12.48, 12.98, 13.98]], "Te": [[5.26, 7.56, 13.58], [8.22, 14.98, 4.02], [13.58, 6.81, 14.04], [8.55, 5.46, 7.17], [5.39, 11.21, 13.92], [1.73, 13.99, 8.99], [1.78, 6.92, 1.38], [9.34, 7.39, 3.81], [8.93, 13.43, 7.8], [5.51, 4.17, 0.43], [12.59, 12.41, 5.36], [9.67, 5.17, 14.57], [14.38, 1.4, 11.58], [4.22, 5.73, 4.75], [0.04, 13.09, 13.0], [11.23, 13.49, 11.07], [4.33, 1.29, 4.01], [3.01, 1.79, 12.97], [2.41, 13.04, 4.84], [8.95, 12.84, 0.56], [11.24, 9.98, 6.3], [8.12, 1.87, 12.41], [2.26, 2.43, 0.6], [13.16, 8.99, 2.84], [1.95, 9.54, 12.84], [9.0, 8.57, 12.09], [6.4, 13.94, 10.68], [4.17, 6.85, 9.8], [12.53, 10.17, 13.56], [3.74, 10.86, 10.32], [0.22, 11.18, 7.78], [7.66, 9.5, 8.25], [8.06, 5.24, 9.9], [11.77, 4.47, 12.06], [13.35, 12.7, 1.76], [5.34, 3.37, 6.67], [0.24, 8.0, 5.91], [12.36, 5.42, 7.25], [10.82, 7.8, 10.17], [8.15, 11.37, 11.68], [7.88, 11.08, 4.62], [11.94, 1.4, 4.02], [4.17, 9.89, 6.23], [1.85, 13.95, 0.68], [8.69, 1.76, 6.09], [1.56, 4.81, 8.54], [9.23, 0.93, 0.22], [9.19, 10.0, 0.56], [14.88, 7.51, 10.18], [10.59, 1.99, 9.18], [1.28, 10.9, 3.46], [0.78, 3.01, 3.41], [3.36, 1.12, 9.23], [5.45, 0.08, 14.51], [14.21, 1.8, 7.29], [13.21, 2.05, 0.1], [8.23, 4.0, 3.36], [5.33, 8.65, 2.25], [5.34, 12.37, 8.56], [1.84, 5.26, 12.97], [12.55, 5.25, 2.83], [0.29, 14.72, 5.33], [6.87, 2.72, 9.98]]}}, "density": {"method": "The volume that VASP's r²SCAN+rVV10 gave after the learned potential's quench.", "known_error": "It was about 4% under the measured density in 32 chalcogenide glasses and films.", "g_per_cm3": 5.75}, "thermal_conductivity": {"method": "Calculated by the harmonic theory of Allen and Feldman, in r²SCAN+rVV10 without spin, by our plane-wave PAW DFT code. That relaxed the cell's atoms again at its volume, to 0.003 eV/Å, and found its force constants by perturbation theory, at 300 eV and Γ. They were interpolated to 4×4×4 wavevectors. The long-ranged forces of the Born charges are left out in this cell, where the filled and empty levels at that k-point, which may be a defect's, lie within 0.5 eV, and the levels there are smeared by 0.05 eV. A mode's diffusivity sums its couplings to the others by the heat flux, and we gave that sum's delta function a Gaussian's standard deviation of 0.27 meV, which is four spacings of the lower half of the modes. The modes have Bose–Einstein statistics, and the structure is frozen at every temperature. Anharmonicity, the long free paths of sound waves, any electrons' heat and a film's interfaces are left out.", "known_error": "It usually reads low, and it failed its check on changes. For about 35 chalcogenide glasses and films at room temperature, it gave a median of about 0.75 of the measured value, and 0.6 to 1.15 for eight in ten. Most bulk selenides read about 0.7, as did Ge₂Sb₂Te₅, the best-measured film, while one laboratory's films and two Te-rich glasses mostly read high. It followed the changes among bulk Ge–Ga–Se glasses, but among like tellurides it did worse than assuming none. Other temperatures are unchecked, and many such glasses soften or crystallise below 600 K.", "at_300_k_w_per_m_k": 0.143, "along_x_y_and_z_at_300_k_w_per_m_k": [0.151, 0.15, 0.129], "by_temperature_w_per_m_k": {"100 K": 0.136, "150 K": 0.14, "200 K": 0.142, "250 K": 0.143, "300 K": 0.143, "400 K": 0.144, "500 K": 0.144, "600 K": 0.144}}, "notes_on_the_results": {"remarks": ["2 of the 6 melts showed Bragg peaks at first, and ended amorphous only when cooled again, faster."]}, "run_times": ["r²SCAN+rVV10 relaxation, perturbation theory and Allen–Feldman sums in our DFT code (100 atoms): 4,819 s on 16 vCPUs (AMD EPYC)."]}